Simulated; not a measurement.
{"formula": "NaUTiO5", "space_group": "C2/c", "property": "electric field gradients and quadrupole couplings", "method": {"name": "r²SCAN+U (U = 1 eV on uranium and 1.4 eV on Ti)", "program": "dft", "known_error": "In our tests on 74 crystals, none a known magnet or with a U, 83 quadrupole couplings lay typically 10% from the measured ones, but small ones can be far off, and in four salts with nearly degenerate d orbitals Fe's Mössbauer splittings were mostly 1.6 to 3 times too large."}, "notes": ["The gradients are for atoms at rest. Vzz is the tensor's principal value of largest size. A coupling is the size of eQVzz/h, for the isotope's tabulated quadrupole moment Q (Stone, IAEA, INDC(NDS)-0833, 2021). A site's number counts its element's sites in the structure's order.", "Spin–orbit coupling is left out, which can move the gradients at and beside U. In our tests it moved some heavy elements' by next to nothing, and Bi's in Bi₂Se₃ by over half.", "The gradients are those of the magnetic state, whose order, uneven filling of the orbitals or slight distortion can give a site a gradient or an asymmetry that the structure's symmetry forbids. Where it makes a site's atoms differ, the largest is given. An NQR line leaves out the hyperfine field of that order, which would split it.", "The remaining notes are on the crystal's structure and ground state.", "The ground state's moments on uranium are the spins alone, without the orbital moments that spin–orbit coupling brings. The real moments on uranium, and their order, may be quite different, or they may vanish.", "In our tests on UO₂, CeO₂ and CeF₃, the gap in r²SCAN+U was about 1 to 3 eV too narrow (against the measured gaps in Chen and Kaltsoyannis, J. Phys. Chem. C 126, 11426, 2022; Lukens et al., Chemical Science, 2023; and Itoh et al., Journal of Luminescence, 2009).", "With spin–orbit coupling a gap in r²SCAN+U is usually too narrow, so it needn't be nearer the real one than the gap without.", "r²SCAN+U can choose the wrong magnetic order, or give one to a crystal that really has none."], "caution": "Some of these results are doubtful; see the notes after them.", "values": {"sites": {"Na": {"Vzz_1e21_V_per_m2": -1.67, "asymmetry": 0.55, "Vzz_axis": "along b (towards a neighbouring O)", "isotope": "23Na", "quadrupole_coupling_size_MHz": 4.21, "highest_NQR_line_MHz": 2.21}, "U": {"Vzz_1e21_V_per_m2": null}, "Ti": {"Vzz_1e21_V_per_m2": 2.53, "asymmetry": 0.61, "isotope": "49Ti", "quadrupole_coupling_size_MHz": 15.1, "highest_NQR_line_MHz": 3.1}, "O1": {"Vzz_1e21_V_per_m2": 1.87, "asymmetry": 0.78, "isotope": "17O", "quadrupole_coupling_size_MHz": 1.16, "highest_NQR_line_MHz": 0.317}, "O2": {"Vzz_1e21_V_per_m2": 0.93, "asymmetry": 0.22, "isotope": "17O", "quadrupole_coupling_size_MHz": 0.578, "highest_NQR_line_MHz": 0.172}, "O3": {"Vzz_1e21_V_per_m2": 1.52, "asymmetry": 0.67, "isotope": "17O", "quadrupole_coupling_size_MHz": 0.942, "highest_NQR_line_MHz": 0.263}}}, "structure": {"cell": {"a": 7.843, "b": 9.209, "c": 7.997, "beta": 116.92}, "sites": [["Na", "4e", 0, 0.3214, 0.25], ["U", "4a", 0, 0, 0], ["Ti", "4e", 0, 0.6602, 0.25], ["O", "4e", 0, 0.0716, 0.25], ["O", "8f", 0.0466, 0.2262, 0.5877], ["O", "8f", 0.1943, 0.4659, 0.8758]], "relaxed_in": "r²SCAN+U (U = 1 eV on uranium and 1.4 eV on Ti)", "starting_structure": "a calculated one from the Alexandria database"}, "ground_state": {"method": "r²SCAN+U", "program": "dft", "energy_above_hull_meV_per_atom": 37, "magnetic_order": "antiferromagnetic"}, "notes_on_the_results": {"notes": ["In 10²¹ V/m², Vzz comes out as +13.8 (asymmetry 0.82) at U. That isn't given as a value, since the f shell may be partly filled, and this calculation can't be relied on for which of its orbitals are filled.", "Where the asymmetry is near 1, Vzz's sign and axis say little.", "The remaining notes are on the crystal's structure and ground state.", "The electrons with a U may settle in several states, and this is the lowest that a search found in this cell."]}, "run_times": {"this_property": ["r²SCAN+U single point with electric field gradients (16 atoms, 144 k-points, spin-polarised): 51 s on 16 vCPUs (Intel Xeon)."]}}